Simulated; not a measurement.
{"formula": "Cu3VS4", "space_group": "P-43m", "property": "the optical frequencies, with the atoms that move in each", "method": {"name": "lattice dynamics at Γ, starting from the crystal as relaxed in vdW-DF-cx", "program": "VASP 6.6.1", "run_in": "vdW-DF-cx", "as_run": ["VASP calculated the vibrations at Γ from displacements in vdW-DF-cx, for the relaxed crystal."], "in_general": "The harmonic frequencies at the zone centre of the primitive cell are calculated in the ground state's own method and magnetic order, for a metal or an insulator. They leave out the longitudinal shift, anharmonicity and the rest of the zone, so they can't show that a crystal is stable. Against 15 or more crystals' measurements, r²SCAN's and HSE06's highest frequency was typically 2 or 3% off, more if soft. Our DFT code gives the force constants, or VASP the forces on displaced atoms, from which our own scripts take them. The scripts impose the crystal's symmetry and the acoustic sum rule, and find the modes."}, "notes": ["VASP calculated the vibrations at Γ from displacements in vdW-DF-cx, for the relaxed crystal."], "values": {"lowest_optical_vibration_at_Γ_in_cm⁻¹": 89, "highest_vibration_at_Γ_without_the_longitudinal_shift_in_cm⁻¹": 441}, "structure": {"cell": {"a": 5.33}, "sites": [["Cu", "3c", 0, 0.5, 0.5], ["V", "1b", 0.5, 0.5, 0.5], ["S", "4e", 0.26, 0.26, 0.26]], "relaxed_in": "vdW-DF-cx", "starting_structure": "a measured one from the Crystallography Open Database"}, "notes_on_the_results": {"notes": ["Optical vibrations at Γ in cm⁻¹, each with the element that has the largest share of its kinetic energy: 89 (×3, 82% Cu), 163 (×3, 91% Cu), 215 (×3, 39% S), 281 (×3, 82% S), 297 (×3, 79% S), 313 (×2, 100% S), 381 (100% S), 441 (×3, 51% V). In a polar crystal these are the transverse frequencies.", "Each element's frequency in cm⁻¹, if one of its atoms moved in every primitive cell, all in step, with the other atoms held, as a root mean square over sites and directions: Cu 168, V 338 and S 299. The root mean square of all the frequencies at Γ, with the three acoustic ones as zero, is 264 cm⁻¹."]}, "run_times": {"this_calculation": ["VASP, vdW-DF-cx forces in one displaced cell for Γ phonons, 8 runs (8 atoms, 128 k-points): 68 s to 2.4 min each on 16 vCPUs, summing to 13 min."]}}